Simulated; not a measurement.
{"formula": "Sr2CoRuO6", "space_group": "C2/m", "property": "magnetic ground state among collinear orders", "method": {"name": "r²SCAN+U (U = 2.3 eV on Co)", "program": "dft", "known_error": "On oxides and halides with a U in our tests, it told rightly whether a magnet has a net moment or is an antiferromagnet in 158 of 184, missed measured ordered moments by 0.3 μB on average, and gave an order to 10 of 11 that really have none. Its competing phases and elements may have used any of our builds. Put on one zero, their energies agreed within 0.13 meV per atom in nine of ten, but about one magnetic run in fifty ended in another state."}, "notes": ["The moments are spins alone, and a site's is that within a sphere whose radius is about 0.4 of its atom's shortest bond. That holds only a third to three quarters of a 4d or 5d ion's spin.", "A label such as O3 counts that element's sites, in the structure's order.", "With a U, an order of the d orbitals can distort a crystal far more than it really does."], "caution": "Some of these results are doubtful; see the notes after them.", "values": {"magnetic_order": "antiferromagnetic", "kind_of_order_is_decided_in_this_method": false, "net_moment_μB_per_formula_unit": 0.0, "site_moments_μB": {"Co": [2.92, -2.92], "Ru": [1.46, -1.46], "O3": [0.22, -0.22], "O1": [0.21, -0.21], "O2": [0.12, -0.12]}, "list_of_orders": [{"order": "the ground state's order (spins opposed in all of the Co–Ru pairs at 3.82 Å, none at 3.94 Å, none at 4.00 Å and all of the Co–Co pairs at 5.47 Å)", "energy_meV_per_magnetic_atom": -57}, {"order": "spins opposed in half of the Co–Ru pairs at 3.82 Å, half at 3.94 Å, half at 4.00 Å and none of the Co–Co pairs at 5.47 Å", "energy_meV_per_magnetic_atom": -43}, {"order": "spins opposed in half of the Co–Ru pairs at 3.82 Å, half at 3.94 Å, half at 4.00 Å and all of the Co–Co pairs at 5.47 Å", "energy_meV_per_magnetic_atom": -42}, {"order": "parallel spins", "energy_meV_per_magnetic_atom": 0}, {"order": "Co opposed to Ru (spins opposed in all of the Co–Ru pairs at 3.82 Å, all at 3.94 Å, all at 4.00 Å and none of the Co–Co pairs at 5.47 Å)", "energy_meV_per_magnetic_atom": 18.1}]}, "structure": {"cell": {"a": 7.563, "b": 8.01, "c": 5.456, "beta": 133.59}, "sites": [["Sr", "4g", 0, 0.2493, 0], ["Co", "2c", 0, 0, 0.5], ["Ru", "2d", 0, 0.5, 0.5], ["O", "4h", 0, 0.2575, 0.5], ["O", "4i", 0.2135, 0, 0.4365], ["O", "4i", 0.2884, 0, 0.0131]], "relaxed_in": "r²SCAN+U (U = 2.3 eV on Co)", "starting_structure": "a calculated one from the Materials Project"}, "ground_state": {"method": "r²SCAN+U", "program": "dft", "energy_above_hull_meV_per_atom": 0}, "notes_on_the_results": {"notes": ["By their coarse meshes of k-points, the list's energies can be several meV off.", "The crystal's relaxation began in space group R-3 with 10 atoms in the primitive cell, and didn't keep that symmetry.", "Spins are opposed in all of the Co–Ru pairs at 3.78 Å and in none at 3.95 Å. The pairs that O bridges at over 140° are Co–O–Ru at 3.78 Å (165°), all opposed; and Co–O–Ru at 3.95 Å (166°) and 4.01 Å (180°), all parallel.", "This is the lowest state found from 11 collinear starts. The list's distances and energies, per Co or Ru atom, are from rougher runs with fewer k-points, on the structure relaxed from parallel spins. With the two compared states relaxed and with the full k-points, this state lies 66 meV per Co or Ru atom below parallel spins. The list leaves out further states, from −33 up. In the list, the state at 0 is a metal.", "By our own fit to the orders' energies, the couplings compete. So a non-collinear order, which this search leaves out, may be lower.", "The electrons with a U may settle in several states, and this is the lowest that a search found in this cell. The orbitals with a U have less symmetry than the starting structure, and the atoms were free to follow. A run that starts from free atoms' orbitals, with high parallel spins, ends instead in a metal. That lies 6 meV per atom above the lowest state that a search of the orbitals finds, with both on a starting guess that a learned potential had relaxed and DFT hadn't.", "The crystal has moments on Ru, which has no U, and in our tests on such compounds the gap in r²SCAN+U was typically a third of HSE06's.", "The ground state leaves out spin–orbit coupling, which is strong on Ru, and can change or remove the moments, and with them the order and any gap."]}}